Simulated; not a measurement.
{"formula": "RbBeBr3", "space_group": "C2/m", "property": "electric field gradients and quadrupole couplings", "method": {"name": "r²SCAN+rVV10", "program": "dft", "known_error": "In our tests on 74 crystals, 83 quadrupole couplings of various elements lay typically 10% from the measured ones, and within 25% four times in five, though small ones can be far off."}, "notes": ["The gradients are for atoms at rest. Vzz is the tensor's principal value of largest size. A coupling is the size of eQVzz/h, for the isotope's tabulated quadrupole moment Q (Stone, IAEA, INDC(NDS)-0833, 2021). A site's number counts its element's sites in the structure's order.", "The remaining notes are on the crystal's structure and ground state.", "The gap of a halide in r²SCAN+rVV10 is typically 25 to 35% too narrow, by our tests."], "caution": "Some of these results are doubtful; see the notes after them.", "values": {"sites": {"Rb": {"Vzz_1e21_V_per_m2": 1.55, "asymmetry": 0.5, "isotope": "87Rb", "quadrupole_coupling_size_MHz": 5.01, "highest_NQR_line_MHz": 2.61}, "Be": {"Vzz_1e21_V_per_m2": -0.2, "asymmetry": 0.86, "isotope": "9Be", "quadrupole_coupling_size_MHz": 0.256, "highest_NQR_line_MHz": 0.143}, "Br1": {"Vzz_1e21_V_per_m2": -21.1, "asymmetry": 0.11, "Vzz_axis": "at 90° to its shortest bond (to Be)", "isotope": "79Br", "quadrupole_coupling_size_MHz": 158, "highest_NQR_line_MHz": 78.9}, "Br2": {"Vzz_1e21_V_per_m2": 20.1, "asymmetry": 0.2, "Vzz_axis": "towards a neighbouring Be", "isotope": "79Br", "quadrupole_coupling_size_MHz": 150, "highest_NQR_line_MHz": 75.5}}}, "structure": {"cell": {"a": 11.406, "b": 9.34, "c": 5.536, "beta": 92.31}, "sites": [["Rb", "4i", 0.1739, 0, 0.7381], ["Be", "4g", 0, 0.344, 0], ["Br", "4i", 0.3968, 0, 0.212], ["Br", "8j", 0.1133, 0.2171, 0.2323]], "relaxed_in": "r²SCAN+rVV10", "starting_structure": "a calculated one from the Open Quantum Materials Database"}, "ground_state": {"method": "r²SCAN+rVV10", "program": "dft", "energy_above_hull_meV_per_atom": 0, "magnetic_order": "none"}, "notes_on_the_results": {"notes": ["By Löwdin's projections, Br1's p orbital along the axis of Vzz holds 1.90 electrons, and the two across it 1.68 each on average; Br2's p orbital along the axis of Vzz holds 1.67 electrons, and the two across it 1.90 each on average. These counts move charge from anions to cations, so they compare only between sites with like neighbours, and to about 0.03 electron. In our tests such counts followed large changes of a gradient, but not always those of about 10%.", "Where the asymmetry is near 1, Vzz's sign and axis say little."]}, "run_times": {"this_property": ["r²SCAN+rVV10 single point with electric field gradients (10 atoms, 128 k-points): 29 s on 4 vCPUs (Intel Xeon).", "r²SCAN+rVV10 single point (10 atoms, 128 k-points): 30 s on 4 vCPUs (Intel Xeon).", "Together these used 3.9 vCPU-minutes."]}}